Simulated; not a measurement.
{"film": "amorphous Nb₂O₅", "gas": "Kr", "method": "Plane-wave PAW DFT in VASP 6.6.1, at Γ, in fixed periodic cells with one neutral molecule or atom of the gas. The learned potential PET-MAD-S 1.6, with D3, proposed the sites and paths, and chose the optimiser's steps. Any structure here was then relaxed on r²SCAN+rVV10's own forces, with a cutoff of 400 eV and VASP's standard PAW datasets for most non-metals. Those settings also gave the vibrations, and leave multiple bonds such as N₂'s about 1% too long. Energies are single points at those structures, with more accurate datasets and a cutoff of 600 eV, in r²SCAN+rVV10, rev-vdW-DF2, PBE0-D3(BJ) and r²SCAN. The last lacks long-range dispersion, and any of them may prefer another site or path than the first's. Spin is assumed to be absent. Energies have no zero-point or thermal term, unless they say so.", "cells": "The film is modelled by 6 periodic cells, with no surface, which were chosen from 8 for a low energy and a wide gap. First the learned potential PET-MAD-S 1.6 quenched them from the melt at a median of about 60 K/ps, with springs to keep hot anions from pairing. r²SCAN, in an earlier build of our DFT code, then aged each by keeping whichever of over 100 local disturbances lowered it, and r²SCAN+rVV10 relaxed it to zero stress. This case tried 5 of them, with their atoms relaxed again in VASP.", "check_against_measurements": "This case has no verdict of its own. r²SCAN+rVV10's medians, with zero-point energy, were compared with measurements by marks that were set beforehand. Plain, melt-quenched amorphous SiO₂ passes, against silica glass. For He, Ne, H₂, O₂, Ar and N₂ the barriers to diffusion are off by 0.11 eV (14%) on average, and the permeabilities, at 200 to 1,000 °C, by a factor of 5. With Kr too, the permeabilities' activation energies are off by 0.16 eV (19%). Ar's barriers are too high, and O₂'s and N₂'s too low. SiO₂ of ordinary density that was built by bond switching is too open: its permeabilities are about 30 times too high, and their activation energies just miss their mark of 25%. A looser set of four barriers to diffusion, whose real films may differ from these cells, is off by 44%, and misses its mark of 35%. He's in amorphous ZrSiO₄ is within 1%, and water's is too low by under 10% in SiO₂ and by about a quarter in porous SiCOH, but H₂'s in hydrogenated carbon is six times too high. Against membranes that probably have pores or defects, with no mark, the activation energies of He and H₂ in SiC:H are six to eight times too high, and in the most methylated SiCOH, He's is about 20% too high and CO₂'s a third of the measured one. So a deposited film may pass a gas far more easily than these cells do.", "known_errors": "These are of the barrier to permeation in r²SCAN+rVV10, with percentages of the values' mean size. A case's cells scatter by 0.42 eV (37%) on average, as a standard deviation, so a median of five is itself rough. In cells of 22 films, nearly all of light elements, eight k-points or single points in a second code (our DFT code) each moved it by under 0.01 eV (under 1%) on average. Relaxing at the final settings moved it by 0.02 eV (1%), mostly through one cell that fell by a fifth. In the learned potential, eight copies of the cell with one molecule lowered it by 0.04 eV (3%) on average, and by up to 0.12 eV, in the 20 that converged. A harder search from another seed gave the same value, to 0.03 eV, in 24 of 28 cells, a lower one in two, a higher one in one, and no path in one. ", "film_alone": {"atoms_in_a_cell": {"Nb": 30, "O": 75}, "density_g_per_cm3": 4.39, "median_gap_at_Γ_eV": {"r²SCAN+rVV10": 3.18, "rev-vdW-DF2": 2.82, "PBE0-D3(BJ)": 4.95, "r²SCAN": 3.19}}, "definitions": "A cell's path is the lowest that was found on which the gas can go on without end, in any one direction, through the periodic film. A window is a narrow place between two voids, and a top is a maximum of the energy along a path. The barrier to permeation is the highest top's energy minus the free gas's, and is negative where the whole path lies below that. The barrier to diffusion is that top's energy minus the cell's lowest site's, for a gas that has come to equilibrium among the sites. The gas has to stay whole, with no new covalent bond, though it may bind to a metal's ion, and H₂O, NH₃, HF and H₂ to any cation. Nothing here includes pinholes, cracks, grain boundaries, pores wider than a cell or transport after a reaction, any of which can carry far more in a real film. The potential searched the windows, dropping any hop in which the gas reacts, and it alone shows that a path joins up. DFT converged those of its tops that could be the highest, and their rivals, and then relaxed to both sides of the highest. A ring is a loop of the film's bonds at that top. The gas is followed in straight lines from the top to the minima on both sides, and may cross the smallest ring well before or after the top, which counts only if that ring is still whole. A larger ring is also named if one was found around the gas at the top. A top's lowest vibration is taken for the one along the path, and is left out. The gas's vibrations are harmonic, with the film held. One whose force constant is negative or under 0.05 eV/Å² is listed as soft, and is raised to that wherever it's used. The film's strain energy is that of its atoms as they stand, with the gas taken away, minus the relaxed film's. Two of the film's atoms count as bonded up to 0.33 Å beyond their covalent radii's sum, but not a metal to a metal, Si or Ge, nor two cations that only share an edge. A bond is listed as broken or made only if their distance also changes by more than 0.5 Å.", "cells_with_a_value": 5, "doubts": ["Some of these results are doubtful; see the notes after them."], "median_barrier_to_permeation_eV": {"r²SCAN+rVV10": 2.76, "rev-vdW-DF2": 2.64, "PBE0-D3(BJ)": 3.08, "r²SCAN": 3.14}, "methods_with_dispersion_agree_on_that": {"on_the_sign": true, "spread_eV": 0.44, "as_a_percent_of_r²SCAN+rVV10's": 16}, "median_barrier_to_diffusion_eV": {"r²SCAN+rVV10": 2.45, "rev-vdW-DF2": 2.39, "PBE0-D3(BJ)": 2.56, "r²SCAN": 2.47}, "r²SCAN+rVV10's_medians_with_the_gas's_zero-point_energy_eV": {"permeation": 2.78, "diffusion": 2.45}, "rough_permeability": {"about": "By transition-state theory at each cell's highest top alone: (kT/h) × (q_top/q_gas) × exp(−E/kT) × L²/(3V) ÷ RT. E is the barrier to permeation with no zero-point energy, L the path's repeat and V the cell's volume. q_top is the partition function of the gas's vibrations there, less the lowest, and q_gas the free ideal gas's in a unit volume, both from the bottoms of their wells. Every method takes r²SCAN+rVV10's vibrations. For a dilute gas, the flux through a film is this times the difference in pressure, divided by the thickness. It leaves out other paths and tops, tunnelling, the film's own motion and any change in the film on heating. It's therefore uncertain by a power of ten at best, and by many where the barrier is high, the film is cold or the cells differ.", "median_log10_of_mol_per_m_s_Pa": {"25 °C": {"r²SCAN+rVV10": -61.3, "rev-vdW-DF2": -59.3, "PBE0-D3(BJ)": -66.8, "r²SCAN": -67.7}, "200 °C": {"r²SCAN+rVV10": -44.0, "rev-vdW-DF2": -42.7, "PBE0-D3(BJ)": -47.4, "r²SCAN": -48.0}, "400 °C": {"r²SCAN+rVV10": -35.2, "rev-vdW-DF2": -34.3, "PBE0-D3(BJ)": -37.6, "r²SCAN": -38.0}}, "r²SCAN+rVV10's_in_each_cell": {"25 °C": [-78.6, -64.5, -56.1, -61.3, -37.3], "200 °C": [-54.9, -45.9, -40.8, -44.0, -28.8], "400 °C": [-43.0, -36.5, -33.0, -35.2, -24.6]}}, "by_cell": {"cell 1": {"search": "The potential tried 73 windows and relaxed 75 hops among 44 sites, in 51,199 force calls. The path repeats after 11.4 Å. DFT was run at 4 of its 8 tops, and at 8 of rival paths.", "highest_top": {"energy_above_the_free_gas_eV": {"r²SCAN+rVV10": 3.76, "rev-vdW-DF2": 3.72, "PBE0-D3(BJ)": 3.9, "r²SCAN": 4.16}, "r²SCAN+rVV10": {"it_is": "a converged saddle", "zero-point_energy_above_the_free_gas's_eV": 0.03, "gas's_wavenumbers_per_cm": [180, 230], "nearest_contacts_Å": "Kr···O 2.53, Kr···O 2.54, Kr···O 2.63, Kr···Nb 2.65, Kr···O 2.68, Kr···O 2.76", "gas's_Bader_charge": 0.07, "from_its_centre_to_the_untouched_film's_nearest_atom_Å": 1.97, "film's_largest_move_Å": "O 0.65", "film's_strain_energy_eV": 1.71, "part_of_that_which_stays_once_the_film_is_relaxed_without_the_gas_eV": 0.11, "film's_bonds_changed": {"made": {"Nb–O": 1}}, "film's_atoms_within_4_Å_of_that_centre": "O 0.53 -2.22 1.09; O 1.12 2.20 0.62; O 0.13 0.65 2.54; Nb -0.17 -2.54 -0.72; O -1.87 -1.39 -1.33; O -1.25 1.90 -1.56; O 1.45 1.12 -2.23; Nb 0.73 2.53 -1.27; O 0.86 -1.85 -2.17; O -2.98 0.89 0.26; Nb -2.77 0.17 -1.57; O 2.37 -0.32 2.23; Nb 1.91 1.59 2.25; O -1.96 -1.47 2.30; Nb 1.90 -2.17 2.41; Nb -1.02 -0.25 3.61; Nb 1.37 -0.37 -3.55"}}, "barrier_to_diffusion_eV": {"r²SCAN+rVV10": 3.46, "rev-vdW-DF2": 3.27, "PBE0-D3(BJ)": 3.59, "r²SCAN": 3.48}, "the_step_across_that_top_in_r²SCAN+rVV10": {"gas's_move_Å": 4.2, "film's_largest_move_Å": 1.4, "smallest_ring_found_that_the_gas_passes_through": "Nb₅O₅", "top_above_the_minima_on_its_two_sides,_at_the_relaxations'_settings_eV": [1.23, 2.14]}}, "cell 2": {"search": "The potential tried 71 windows and relaxed 76 hops among 38 sites, in 44,918 force calls. The path repeats after 11.6 Å. DFT was run at 3 of its 9 tops, and at 0 of rival paths.", "highest_top": {"energy_above_the_free_gas_eV": {"r²SCAN+rVV10": 2.95, "rev-vdW-DF2": 3.0, "PBE0-D3(BJ)": 3.15, "r²SCAN": 3.35}, "r²SCAN+rVV10": {"it_is": "a converged saddle", "zero-point_energy_above_the_free_gas's_eV": 0.02, "gas's_wavenumbers_per_cm": [120, 170], "nearest_contacts_Å": "Kr···O 2.72, Kr···O 2.74, Kr···O 2.75, Kr···O 2.86, Kr···O 2.95, Kr···O 2.95", "gas's_Bader_charge": 0.03, "from_its_centre_to_the_untouched_film's_nearest_atom_Å": 1.97, "film's_largest_move_Å": "O 1.15", "film's_strain_energy_eV": 2.18, "film's_bonds_changed": {"broken": {"Nb–O": 2}, "made": {"Nb–O": 2}}, "film's_atoms_within_4_Å_of_that_centre": "O 2.60 0.11 0.79; O -1.14 -2.48 -0.22; O -0.68 0.61 -2.60; O 0.52 1.35 2.47; O 0.84 -1.97 -2.03; O -1.27 2.66 -0.05; O -2.90 -0.35 0.70; Nb -0.96 -1.59 -2.49; O -1.10 -1.57 2.67; Nb -2.90 1.56 0.42; O 1.43 2.89 0.76; Nb 2.37 1.57 1.78; Nb -0.33 3.07 1.52; O -2.72 -0.94 -1.93; Nb -1.82 -2.75 1.37; O -2.08 2.02 2.13; O 3.08 1.43 -1.75; O 3.52 -1.11 -1.28"}}, "barrier_to_diffusion_eV": {"r²SCAN+rVV10": 2.45, "rev-vdW-DF2": 2.39, "PBE0-D3(BJ)": 2.56, "r²SCAN": 2.47}, "the_step_across_that_top_in_r²SCAN+rVV10": {"gas's_move_Å": 2.3, "film's_largest_move_Å": 2.3, "smallest_ring_found_that_the_gas_passes_through": "Nb₇O₇", "top_above_the_minima_on_its_two_sides,_at_the_relaxations'_settings_eV": [2.4, 0.61]}}, "cell 3": {"search": "The potential tried 71 windows and relaxed 10 hops among 20 sites, in 11,450 force calls. The path repeats after 11.3 Å. DFT was run at 1 of its 4 tops, and at 0 of rival paths.", "highest_top": {"energy_above_the_free_gas_eV": {"r²SCAN+rVV10": 2.44, "rev-vdW-DF2": 2.53, "PBE0-D3(BJ)": 2.44, "r²SCAN": 2.78}, "r²SCAN+rVV10": {"it_is": "a converged saddle", "zero-point_energy_above_the_free_gas's_eV": 0.02, "gas's_wavenumbers_per_cm": [150, 190], "nearest_contacts_Å": "Kr···O 2.70, Kr···O 2.72, Kr···O 2.73, Kr···O 2.76, Kr···O 2.87, Kr···O 2.89", "gas's_Bader_charge": 0.03, "from_its_centre_to_the_untouched_film's_nearest_atom_Å": 1.84, "film's_largest_move_Å": "O 0.92", "film's_strain_energy_eV": 1.26, "film's_bonds_changed": "none", "film's_atoms_within_4_Å_of_that_centre": "O -0.87 2.40 0.89; O -1.07 -2.48 -0.32; O -0.53 -1.22 2.39; O 1.49 1.67 -1.62; O -0.34 -1.03 -2.66; O 2.12 -1.92 0.45; Nb 0.51 0.67 -2.83; O 1.86 0.78 2.19; O -0.95 2.09 -2.05; Nb 0.30 3.09 -0.78; Nb 0.63 -0.02 3.31; Nb -1.19 -2.83 1.55; Nb -1.63 -2.38 -2.13; O 1.62 3.30 0.71"}}, "barrier_to_diffusion_eV": {"r²SCAN+rVV10": 2.14, "rev-vdW-DF2": 2.13, "PBE0-D3(BJ)": 2.06, "r²SCAN": 2.12}, "the_step_across_that_top_in_r²SCAN+rVV10": {"gas's_move_Å": 5.3, "film's_largest_move_Å": 0.6, "smallest_ring_found_that_the_gas_passes_through": "Nb₆O₆", "top_above_the_minima_on_its_two_sides,_at_the_relaxations'_settings_eV": [2.13, 1.87]}}, "cell 4": {"search": "The potential tried 73 windows and relaxed 44 hops among 35 sites, in 29,462 force calls. The path repeats after 11.9 Å. DFT was run at 3 of its 6 tops, and at 5 of rival paths.", "highest_top": {"energy_above_the_free_gas_eV": {"r²SCAN+rVV10": 2.76, "rev-vdW-DF2": 2.64, "PBE0-D3(BJ)": 3.08, "r²SCAN": 3.14}, "r²SCAN+rVV10": {"it_is": "a converged saddle", "zero-point_energy_above_the_free_gas's_eV": 0.02, "gas's_wavenumbers_per_cm": [120, 190], "nearest_contacts_Å": "Kr···O 2.62, Kr···O 2.72, Kr···O 2.72, Kr···O 2.91, Kr···O 2.95, Kr···O 3.06", "gas's_Bader_charge": 0.03, "from_its_centre_to_the_untouched_film's_nearest_atom_Å": 1.54, "film's_largest_move_Å": "O 1.53", "film's_strain_energy_eV": 2.0, "part_of_that_which_stays_once_the_film_is_relaxed_without_the_gas_eV": 0.2, "film's_bonds_changed": {"broken": {"Nb–O": 1}, "made": {"Nb–O": 3}}, "film's_atoms_within_4_Å_of_that_centre": "O 0.87 2.10 -1.30; O 0.77 -2.57 0.45; O -1.87 -1.97 0.01; O 2.38 -0.47 1.60; O -2.13 0.46 1.98; O 1.49 2.23 1.48; Nb -1.99 -1.37 -1.92; O -1.86 0.88 -2.42; O -1.16 2.86 0.83; Nb 0.61 3.29 0.30; O 2.49 -0.23 -2.34; O 0.55 -1.52 3.10; Nb -3.33 -0.55 0.96; Nb 2.24 -2.35 1.50; O -3.43 -0.46 -0.90; Nb 1.97 1.54 -2.61; O -0.75 -1.00 -3.48; O -0.95 -3.09 -1.86; Nb -0.72 -3.66 -0.10; O 3.22 -1.96 -0.25; Nb 2.88 1.11 2.50; Nb -1.90 2.36 2.58"}}, "barrier_to_diffusion_eV": {"r²SCAN+rVV10": 2.87, "rev-vdW-DF2": 2.66, "PBE0-D3(BJ)": 3.15, "r²SCAN": 2.92}, "the_step_across_that_top_in_r²SCAN+rVV10": {"gas's_move_Å": 0.1, "film's_largest_move_Å": 0.5, "top_above_the_minima_on_its_two_sides,_at_the_relaxations'_settings_eV": [1.16, 0.93]}}, "cell 5": {"search": "The potential tried 71 windows and relaxed 6 hops among 27 sites, in 8,413 force calls. The path repeats after 11.8 Å. DFT was run at 1 of its 5 tops, and at 0 of rival paths.", "highest_top": {"energy_above_the_free_gas_eV": {"r²SCAN+rVV10": 1.33, "rev-vdW-DF2": 1.43, "PBE0-D3(BJ)": 1.42, "r²SCAN": 1.65}, "r²SCAN+rVV10": {"it_is": "a converged saddle", "zero-point_energy_above_the_free_gas's_eV": 0.02, "gas's_wavenumbers_per_cm": [150, 170], "nearest_contacts_Å": "Kr···O 2.77, Kr···O 2.79, Kr···O 2.79, Kr···O 2.88, Kr···O 2.88, Kr···O 2.89", "gas's_Bader_charge": 0.02, "from_its_centre_to_the_untouched_film's_nearest_atom_Å": 2.06, "film's_largest_move_Å": "O 0.87", "film's_strain_energy_eV": 0.56, "film's_bonds_changed": {"broken": {"Nb–O": 1}, "made": {"Nb–O": 1}}, "film's_atoms_within_4_Å_of_that_centre": "O -1.67 1.24 -1.83; O -2.18 1.45 0.97; O 2.36 0.12 1.49; O 1.84 -2.14 -0.58; O -0.36 -1.24 -2.57; O 0.04 1.21 2.62; Nb 2.25 -1.77 1.20; Nb 1.44 -1.47 -2.45; O -1.88 -1.10 2.44; O 2.76 -0.05 -1.87; Nb -1.89 0.60 2.69; Nb -2.35 -0.50 -2.47; Nb -2.99 1.90 -0.64; O 1.09 -2.59 2.37; Nb 1.75 0.85 3.19; O -2.41 -2.35 -1.71"}}, "barrier_to_diffusion_eV": {"r²SCAN+rVV10": 1.64, "rev-vdW-DF2": 1.67, "PBE0-D3(BJ)": 1.64, "r²SCAN": 1.64}, "the_step_across_that_top_in_r²SCAN+rVV10": {"gas's_move_Å": 6.8, "film's_largest_move_Å": 0.6, "smallest_ring_found_that_the_gas_passes_through": "Nb₆O₆", "top_above_the_minima_on_its_two_sides,_at_the_relaxations'_settings_eV": [1.33, 1.65]}}}, "notes_on_the_results": {"doubts": ["In cell 1, r²SCAN+rVV10 confirmed no saddle at 1 of the path's tops, and slid well aside and below the proposal there, so the value may be too low.", "Across cell 4's highest top the gas's centre moves only 0.1 Å, so there it only turns or shifts, and a lower path may avoid that."]}, "run_times": ["r²SCAN+rVV10 relaxation and vibrations of the free gas, in VASP (1 atoms): 47 s on 16 vCPUs (AMD EPYC).", "single points in r²SCAN+rVV10, then rev-vdW-DF2, then r²SCAN, then PBE0-D3(BJ), in VASP, 16 runs (1 to 106 atoms): 177 to 6,304 s each on 16 vCPUs (AMD EPYC, Intel Xeon).", "r²SCAN+rVV10 relaxation of the film alone, in VASP, 11 runs (105 atoms): 830 to 6,816 s each on 16 vCPUs (AMD EPYC, Intel Xeon).", "the search for sites and paths with the learned potential PET-MAD-S 1.6, 5 runs (106 atoms): 1,608 to 8,290 s each on 16 vCPUs (AMD EPYC).", "r²SCAN+rVV10 relaxation of the gas at a site, in VASP, 14 runs (106 atoms): 289 to 1,524 s each on 16 vCPUs (AMD EPYC, Intel Xeon).", "r²SCAN+rVV10 search for the saddle at a top, in VASP, 25 runs (106 atoms): 756 to 8,500 s each on 16 vCPUs (AMD EPYC, Intel Xeon).", "r²SCAN+rVV10 relaxations from both sides of the highest top, in VASP, 5 runs (106 atoms): 3,709 to 6,164 s each on 16 vCPUs (AMD EPYC, Intel Xeon).", "single points in r²SCAN+rVV10, in VASP, 10 runs (105 atoms): 609 to 865 s each on 16 vCPUs (AMD EPYC).", "r²SCAN+rVV10 vibrations of the gas in the held film, in VASP, 10 runs (106 atoms): 804 to 1,865 s each on 16 vCPUs (AMD EPYC, Intel Xeon)."]}